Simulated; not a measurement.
{"formula": "CaSeO3", "space_group": "P2_1/c", "property": "Bader charges", "method": {"name": "r²SCAN, with Bader's analysis of the density", "program": "our DFT code", "known_error": "In our tests on over 100 crystals, our DFT code's and VASP's mean charges of an element differed by 0.01 e in the median, and by about 0.3 e at most, in perchlorates, where our DFT code's match a calculation with all the electrons."}, "notes": ["A Bader charge is not an oxidation state: in a salt it's usually smaller, and in an alloy it also counts how the atoms share the space.", "Our own script averages the atoms' charges, and gives any maximum of the density on a bond between two like atoms of a non-metal or metalloid to those atoms.", "The remaining notes are on the crystal's structure and ground state.", "The gap in r²SCAN is typically 20 to 30% too narrow, by our tests."], "caution": "The crystal's structure or ground state is in some doubt; see the notes after the results.", "structure": {"cell": {"a": 6.399, "b": 6.795, "c": 8.186, "beta": 127.24}, "sites": [["Ca", "4e", 0.1501, 0.1283, 0.3755], ["Se", "4e", 0.3549, 0.6625, 0.5978], ["O", "4e", 0.086, 0.6853, 0.981], ["O", "4e", 0.2109, 0.028, 0.9309], ["O", "4e", 0.397, 0.5841, 0.813]], "relaxed_in": "r²SCAN", "starting_structure": "a calculated one from the Materials Project"}, "values": {"mean_charges_e": {"Ca": 1.65, "Se": 2.03, "O": -1.23}, "mean_basin_volumes_Å3": {"Ca": 12.0, "Se": 14.3, "O": 14.9}}, "ground_state": {"method": "r²SCAN", "program": "our DFT code", "energy_above_hull_meV_per_atom": 0, "magnetic_order": "none"}, "notes_on_the_results": {"notes": ["The remaining notes are on the crystal's structure and ground state.", "Learned potentials relaxed some other structures of this formula and put them higher, and DFT didn't calculate them, so one may still be lower."]}, "run_times": {"this_property": ["Our DFT code, r²SCAN single point with Bader charges (20 atoms, 144 k-points): 11 s on 16 vCPUs (AMD EPYC)."]}}